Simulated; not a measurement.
{"formula": "NaAg2SnCl8", "space_group": "P2/m", "property": "magnetic ground state among collinear orders", "method": {"name": "r²SCAN+rVV10", "program": "dft", "known_error": "On insulators without a U in our tests, it told rightly whether a magnet has a net moment or is an antiferromagnet in 124 of 135, missed measured ordered moments by 0.4 μB on average, and gave an order to 9 of 22 that really have none. Its competing phases and elements may have used any of our builds. Put on one zero, their energies agreed within 0.13 meV per atom in nine of ten, but about one magnetic run in fifty ended in another state."}, "notes": ["The moments are spins alone, and a site's is that within a sphere whose radius is about 0.4 of its atom's shortest bond.", "A label such as Cl1 counts that element's sites, in the structure's order.", "The values with spin–orbit coupling rest on a further run, with no atom moved and the spins started along c. All the others leave it out."], "caution": "Some of these results are doubtful; see the notes after them.", "values": {"magnetic_order": "antiferromagnetic", "kind_of_order_is_decided_in_this_method": false, "net_moment_μB_per_formula_unit": 0.0, "site_moments_μB": {"Ag": [0.21, -0.21], "Cl1": [0.16, -0.16], "Cl2": [0.09, -0.09]}, "with_spin_orbit": {"sizes_of_spin_moments_μB": {"Ag": 0.21, "Cl": {"from": 0.0, "to": 0.15}}}, "without_it_on_the_same_k_points": {"sizes_of_spin_moments_μB": {"Ag": 0.21, "Cl": {"from": 0.0, "to": 0.16}}}, "list_of_orders": [{"order": "the ground state's order (spins opposed in none of the Ag–Ag pairs at 3.73 Å, all at 6.03 Å and none at 6.35 Å)", "energy_meV_per_magnetic_atom": -0.8}, {"order": "spins opposed in none of the Ag–Ag pairs at 3.73 Å, all at 6.03 Å and all at 6.35 Å", "energy_meV_per_magnetic_atom": -0.4}, {"order": "spins opposed in none of the Ag–Ag pairs at 3.73 Å, none at 6.03 Å and all at 6.35 Å", "energy_meV_per_magnetic_atom": -0.3}, {"order": "parallel spins", "energy_meV_per_magnetic_atom": 0}, {"order": "spins opposed in all of the Ag–Ag pairs at 3.73 Å, all at 6.03 Å and all at 6.35 Å", "energy_meV_per_magnetic_atom": 0.4}]}, "structure": {"cell": {"a": 6.031, "b": 7.757, "c": 6.354, "beta": 95.45}, "sites": [["Na", "1a", 0, 0, 0], ["Ag", "2l", 0.5, 0.2403, 0.5], ["Sn", "1b", 0, 0.5, 0], ["Cl", "2m", 0.2478, 0, 0.3687], ["Cl", "2n", 0.2619, 0.5, 0.3413], ["Cl", "4o", 0.225, 0.2786, 0.8553]], "relaxed_in": "r²SCAN+rVV10", "starting_structure": "a calculated one from the Alexandria database"}, "ground_state": {"method": "r²SCAN+rVV10", "program": "dft", "energy_above_hull_meV_per_atom": 41}, "notes_on_the_results": {"notes": ["By their coarse meshes of k-points, the list's energies can be several meV off.", "The crystal's strongest bonds, judged by their lengths, formed layers before its relaxation, and now form a three-dimensional network.", "The magnetic order is undecided, since the lowest states are too close to rank with confidence. One of them has a net moment of 1.0 μB per formula unit, and the values are for another. Spins are parallel out to 4.03 Å, and opposed in all of the Ag–Ag pairs at 6.03 Å and in none at 6.35 Å. The spins form alternating (100) layers, 6.0 Å apart.", "This is the lowest state found from 22 collinear starts. The list's distances and energies, per Ag, are from rougher runs with fewer k-points, on the structure relaxed from parallel spins. With the full k-points, and relaxed only where that promised a gain, this state lies 0.8 meV per Ag below parallel spins. Relaxing this order promised next to no gain, so its structure is the one to which the parallel start relaxed. The list leaves out further states, from +0.4 up.", "In r²SCAN+rVV10, a gap as narrow as this crystal's is often half the real one, or less."]}}